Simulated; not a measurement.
{"formula": "Dy2Ti3Si4", "space_group": "P4_12_12", "property": "orbital make-up of the electronic states", "method": {"name": "r²SCAN, with Löwdin's projections of the states", "program": "our DFT code", "known_error": "In our tests on 61 crystals, our DFT code and VASP agreed within 0.05 eV on a centre and 1 point on a share nine times in ten, but another choice of orbitals often changes a share by 10 to 60% of itself, and typically moves a centre by 0.1 eV, or by 0.3 for an early metal's d and 0.7 for a metal's p."}, "notes": ["Our DFT code projects the states on free atoms' orbitals, made orthogonal by Löwdin's method, and our own script averages over energy, so counts and shares are approximate.", "A shell's centre is the mean energy of the middle 80% of its filled states, over all its element's atoms, and its marks are the means around their 10% and 90% points. Its count includes its share of the bonds, so a formally empty shell has one too.", "Energies are from the Fermi level, and states are counted down to −17 eV. A shell may have gaps between its marks, so its centre is a mean and needn't be a level. Weight in a distant band can pull a mark far out, and the centre too.", "Densities of states are of both spins, and are converged to about 5%, except beside narrow peaks and in dips. Those at the Fermi level are averaged over about 0.1 eV, so beside a steep edge they take in its tail.", "The rest of the states lies in shells that aren't named, such as most elements' outer s, or in no orbital, as between the atoms. Most metals' empty p shells aren't projected on, so their neighbours' counts and shares take in part of that weight.", "The d shell of Dy is wide enough to take in part of the neighbours' states, so its weight in the filled states and at the Fermi level can be too high.", "The remaining notes are on the crystal's structure and ground state.", "Dy is calculated as trivalent, with its 4f electrons held in the core, so their moment and levels are left out. Its PAW file is pslibrary's, regenerated with an added f projector that was set by agreement with VASP.", "r²SCAN can give a metal moments that are too large, or that the real one lacks, and can choose the wrong order."], "values": {"filled_shells": {"Dy 5d": {"electrons_per_atom": 2.4, "centre_eV": -2.44, "lower_mark_eV": -7.2, "upper_mark_eV": -0.4}, "Ti 3d": {"electrons_per_atom": 2.9, "centre_eV": -1.47, "lower_mark_eV": -4.5, "upper_mark_eV": -0.2}, "Si 3p": {"electrons_per_atom": 3.1, "centre_eV": -2.73, "lower_mark_eV": -5.5, "upper_mark_eV": -1.2}}, "states_at_the_fermi_level_per_eV_per_atom": 0.61, "mean_states_per_eV_per_atom_in_ranges_from_the_fermi_level": {"−1.5 to 0 eV": 0.61, "−0.3 to 0 eV": 0.66, "0 to 0.3 eV": 0.59, "0 to 1.5 eV": 0.52}, "shares_at_the_fermi_level_percent": {"Ti 3d": 64, "Dy 5d": 22, "Si 3p": 8, "the rest": 7}, "states_at_the_fermi_level_per_eV_per_atom_of_its_element": {"Dy 5d": 0.6, "Ti 3d": 1.17, "Si 3p": 0.11}}, "structure": {"cell": {"a": 7.044, "c": 12.929}, "sites": [["Dy", "8b", 0.0007, 0.3405, 0.0338], ["Ti", "4a", 0.6718, 0.6718, 0], ["Ti", "8b", -0.0082, 0.8469, 0.124], ["Si", "8b", 0.0475, 0.7096, 0.9357], ["Si", "8b", 0.1299, 0.204, 0.8162]], "relaxed_in": "r²SCAN", "starting_structure": "a measured one from the Crystallography Open Database"}, "ground_state": {"method": "r²SCAN", "program": "our DFT code", "energy_above_hull_meV_per_atom": 0, "magnetic_order_without_4f_moments": "ferromagnetic"}, "notes_on_the_results": {"notes": ["Within 1.5 eV of the Fermi level the density of states, per eV and atom and averaged over about 0.1 eV, is highest (0.95) at −0.40 eV. It stays above half of that from −0.93 to +0.53 eV. Within 1.5 eV of the Fermi level it is lowest (0.34) at +0.95 eV."]}, "run_times": {"this_property": ["Our DFT code, r²SCAN single point with density of states (36 atoms, 75 k-points, 500-point k-mesh for the density of states, spin-polarised): 8.2 min on 16 vCPUs (AMD EPYC)."]}}